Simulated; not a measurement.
{"formula": "KPbVBr6", "space_group": "P-31c", "property": "effective masses", "method": {"name": "r²SCAN+U+rVV10 without spin–orbit coupling or phonons, as the bare bands' conductivity masses, averaged over each edge's carriers at 300 K", "program": "The DFT code and BoltzTraP2 26.3.1"}, "notes": ["A carrier's mass is the harmonic mean over directions.", "The distance to the next band is the least at one k-point, among the states within 0.1 eV of the edge.", "A density-of-states mass is that of one band with both spins which would hold as many carriers.", "Spin–orbit coupling on its heavy atoms can change the masses markedly.", "Spin–orbit coupling splits a degenerate valence top, and can make the holes' density-of-states mass lighter.", "The moments are held in their order, which a real crystal may have lost at 300 K. Another order, even of nearly the same energy, can halve or double a heavy mass.", "These masses can depend strongly on the U, and with the same U two codes differed by a quarter in one of our tests. Real carriers in such a crystal may hop as small polarons, which are left out.", "Coordinates of k are in the reciprocal axes of the conventional cell.", "The remaining notes are on the crystal's structure and ground state.", "In our tests on five chlorides and bromides, the gap in r²SCAN with a U was up to 1.5 eV too narrow.", "r²SCAN+U+rVV10 can choose the wrong magnetic order, or give one to a crystal that really has none."], "caution": "Some of these results are doubtful; see the notes after them.", "values": {"electron_mass_mₑ": 16, "electron_masses_by_direction_mₑ": {"in the ab plane": 12, "along c": 48}, "electron_density_of_states_mass_mₑ": 12, "effective_density_of_conduction_states_at_300_K_per_cm3": 1e+21, "conduction_bottom_at": "near k = (0.33, 0.33, 0.25)", "distance_to_the_next_conduction_band_of_its_spin_eV": 0.0, "distance_to_the_conduction_bottom_of_the_other_spin_eV": 1.31, "hole_mass_mₑ": 4.3, "hole_masses_by_direction_mₑ": {"in the ab plane": 2.9, "along c": 44}, "hole_density_of_states_mass_mₑ": 6.1, "effective_density_of_valence_states_at_300_K_per_cm3": 3.8e+20, "valence_top_at": "near k = (0.33, 0.33, 0.25)", "distance_to_the_next_valence_band_of_its_spin_eV": 0.0, "distance_to_the_valence_top_of_the_other_spin_eV": 0.38}, "structure": {"cell": {"a": 7.341, "c": 12.962}, "sites": [["K", "2b", 0, 0, 0], ["Pb", "2c", "1/3", "2/3", 0.25], ["V", "2d", "2/3", "1/3", 0.25], ["Br", "12i", 0.0464, 0.3887, 0.6341]], "relaxed_in": "r²SCAN+U+rVV10 (U = 1 eV on V)", "starting_structure": "a calculated one from the Alexandria database"}, "ground_state": {"method": "r²SCAN+U+rVV10", "program": "dft", "energy_above_hull_meV_per_atom": 45, "magnetic_order": "ferromagnetic", "kind_of_order_is_decided_in_this_method": false}, "notes_on_the_results": {"notes": ["Two bands of one spin meet at the conduction bottom, to within 5 meV.", "Two bands of one spin meet at the valence top, to within 5 meV.", "The gap of these bands, 1.16 eV, is well under HSE06's, 2.25, but HSE06 can overstate the gaps of such compounds, so either may be the nearer.", "The remaining notes are on the crystal's structure and ground state.", "The magnetic order is undecided, since the lowest states are too close to rank with confidence. The spins lie 7.3 Å or more apart and hardly couple, so they would be paramagnetic at all but the lowest temperatures."], "on_the_method": {"known_error": "We have no test on magnets or on bands as narrow as its electrons' and holes', whose masses depend strongly on the functional and the U, and whose real carriers often hop as small polarons."}}, "run_times": {"this_property": ["r²SCAN+U+rVV10 single point with band energies, 5 runs (18 atoms, 100 k-points, spin-polarised): from 26 s (bands at 2 k-points) to 2.0 min (bands at 320 k-points) on 16 vCPUs (Intel Xeon), summing to 5.6 min.", "BoltzTraP2, band interpolation and Boltzmann transport (18 atoms, 8 bands, 115 irreducible k-points): 4 s on 4 vCPUs (AMD EPYC).", "Together these used 89 vCPU-minutes."]}}